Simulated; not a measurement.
{"formula": "Li6Ti2O7", "space_group": "P-1", "property": "spin–orbit splittings at the band edges", "method": {"name": "r²SCAN with spin–orbit coupling", "program": "dft", "known_error": "In our tests on 11 semiconductors with no atom heavier than tellurium, r²SCAN's split-off energies were typically 5% under the measured ones (in Carrier and Wei, arXiv:cond-mat/0403409), while its gaps are usually too narrow, and its spin splittings have had only one test against measurement (Sakano et al., arXiv:1205.3005)."}, "notes": ["The bands, and so the gap, were made self-consistent with spin–orbit coupling, with no atom moved.", "The crystal has an inversion, which with time reversal keeps every level twofold, so no band's spins are split.", "Coordinates of k are in the reciprocal axes of the conventional cell.", "The remaining notes are on the crystal's structure and ground state.", "In a wide-gap oxide of Ti, V, Nb, Ta, Mo or W, the gap in r²SCAN is typically 0 to 15% below the measured edge of absorption, by our tests."], "values": {"r²SCAN_gap_without_the_coupling_eV": 3.66, "r²SCAN_gap_with_the_coupling_eV": 3.66, "valence_top_at": "near k = (0.33, 0.04, 0)", "conduction_bottom_at": "zone-boundary point k = (0.5, 0.5, 0)", "valence_spin_splitting_meV": 0, "valence_spin_splitting_coefficient_α_eV_Å": 0, "conduction_spin_splitting_meV": 0, "conduction_spin_splitting_coefficient_α_eV_Å": 0}, "structure": {"cell": {"a": 5.027, "b": 5.048, "c": 5.776, "alpha": 88.71, "beta": 73.49, "gamma": 78.3}, "sites": [["Li", "2i", 0.2528, 0.5761, 0.4298], ["Li", "2i", 0.2789, 0.1295, 0.1609], ["Li", "2i", 0.3097, 0.1479, 0.6842], ["Ti", "2i", 0.2497, 0.646, 0.9165], ["O", "1a", 0, 0, 0], ["O", "2i", 0.0094, 0.5061, 0.7648], ["O", "2i", 0.4731, 0.7621, 0.6416], ["O", "2i", 0.4807, 0.7225, 0.1235]], "relaxed_in": "r²SCAN", "starting_structure": "a calculated one from the Open Quantum Materials Database"}, "ground_state": {"method": "r²SCAN", "program": "dft", "energy_above_hull_meV_per_atom": 0, "magnetic_order": "none"}, "notes_on_the_results": {"notes": ["Without the coupling, neither edge is a threefold level that lies clear of the other bands, so no split-off energy is given."]}, "run_times": {"this_property": ["r²SCAN+SOC single point with band energies (15 atoms, 72 k-points, with a search for the band edges over many further k-points): 16 s on 16 vCPUs (Intel Xeon)."]}}